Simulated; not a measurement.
{"formula": "Pb3FeF9·H2O", "space_group": "P-1", "property": "infrared spectrum", "method": {"name": "r²SCAN+U (U = 2.5 eV on Fe), from the harmonic vibrations at Γ and the Born charges, with those charges from Berry phases, and with the electronic permittivity in HSE06", "program": "dft", "known_error": "In our tests of r²SCAN on 200 measured infrared and Raman lines of 41 crystals, half of the frequencies were within 1.6% and nine in ten within 7%, soft ones worst, but no intensity was compared with a measurement; none of those tests was on a magnet."}, "notes": ["In our tests HSE06's electronic permittivity was 5% below the measured one in MnO, and 7 to 25% below PBEsol+U's in four oxides.", "By symmetry, the optical modes are 48Ag, seen in Raman spectra alone; and 45Au, seen in infrared spectra alone.", "Only a few kinds of bond are examined in naming a mode's motion, so it may also stretch others.", "The lines are at their harmonic, transverse frequencies. Stability away from Γ wasn't calculated. Intensities are areas, averaged over directions and for a mole of the formula as it's written. A relative one has the largest as 100, and is null where symmetry forbids the line. Only the main shares of the kinetic energy are given.", "Harmonic stretches of bonds to H lie several per cent above the real ones.", "The values leave out spin–orbit coupling.", "The remaining notes are on the crystal's structure and ground state.", "In our tests on five chlorides and bromides, the gap in r²SCAN with a U was up to 1.5 eV too narrow. We have tested no fluoride, whose gap may be several eV too narrow.", "r²SCAN+U can choose the wrong magnetic order, or give one to a crystal that really has none."], "caution": "Some of these results are doubtful; see the notes after them.", "values": {"infrared_active_lines": 45, "strongest_line_cm-1": 3494, "its_intensity_km_per_mol": 969, "total_intensity_km_per_mol": 7068, "highest_polar_longitudinal_frequency_cm-1": 3612, "lines": [{"frequency_cm-1": 39, "symmetry": "Au", "relative_intensity": 11, "raman_active": false, "kinetic_energy": "Pb 80%"}, {"frequency_cm-1": 41, "symmetry": "Ag", "relative_intensity": null, "raman_active": true, "kinetic_energy": "Pb 92%"}, {"frequency_cm-1": 43, "symmetry": "Ag", "relative_intensity": null, "raman_active": true, "kinetic_energy": "Pb 77%, F 15%"}, {"frequency_cm-1": 46, "symmetry": "Au", "relative_intensity": 2, "raman_active": false, "kinetic_energy": "Pb 77%, F 16%"}, {"frequency_cm-1": 50, "symmetry": "Ag", "relative_intensity": null, "raman_active": true, "kinetic_energy": "Pb 81%"}, {"frequency_cm-1": 51, "symmetry": "Au", "relative_intensity": 2, "raman_active": false, "kinetic_energy": "Pb 89%"}, {"frequency_cm-1": 54, "symmetry": "Ag", "relative_intensity": null, "raman_active": true, "kinetic_energy": "Pb 83%, F 16%"}, {"frequency_cm-1": 55, "symmetry": "Ag", "relative_intensity": null, "raman_active": true, "kinetic_energy": "Pb 65%, F 30%"}, {"frequency_cm-1": 62, "symmetry": "Au", "relative_intensity": 13, "raman_active": false, "kinetic_energy": "Pb 72%, F 21%"}, {"frequency_cm-1": 64, "symmetry": "Ag", "relative_intensity": null, "raman_active": true, "kinetic_energy": "Pb 80%, F 18%"}, {"frequency_cm-1": 67, "symmetry": "Ag", "relative_intensity": null, "raman_active": true, "kinetic_energy": "Pb 61%, F 36%"}, {"frequency_cm-1": 68, "symmetry": "Au", "relative_intensity": 4, "raman_active": false, "kinetic_energy": "Pb 72%, F 25%"}, {"frequency_cm-1": 70, "symmetry": "Ag", "relative_intensity": null, "raman_active": true, "kinetic_energy": "Pb 54%, F 37%"}, {"frequency_cm-1": 81, "symmetry": "Au", "relative_intensity": 8, "raman_active": false, "kinetic_energy": "F 75%, Pb 20%"}, {"frequency_cm-1": 87, "symmetry": "Au", "relative_intensity": 16, "raman_active": false, "kinetic_energy": "Pb 69%, F 25%"}, {"frequency_cm-1": 88, "symmetry": "Ag", "relative_intensity": null, "raman_active": true, "kinetic_energy": "F 41%, Pb 37%"}, {"frequency_cm-1": 91, "symmetry": "Au", "relative_intensity": 25, "raman_active": false, "kinetic_energy": "F 56%, Pb 36%"}, {"frequency_cm-1": 96, "symmetry": "Ag", "relative_intensity": null, "raman_active": true, "kinetic_energy": "F 66%, Pb 15%"}, {"frequency_cm-1": 99, "symmetry": "Ag", "relative_intensity": null, "raman_active": true, "kinetic_energy": "F 63%, Pb 34%"}, {"frequency_cm-1": 101, "symmetry": "Au", "relative_intensity": 31, "raman_active": false, "kinetic_energy": "F 63%, Pb 24%"}, {"frequency_cm-1": 108, "symmetry": "Ag", "relative_intensity": null, "raman_active": true, "kinetic_energy": "Pb 67%, F 31%"}, {"frequency_cm-1": 111, "symmetry": "Au", "relative_intensity": 0, "raman_active": false, "kinetic_energy": "Pb 47%, F 45%"}, {"frequency_cm-1": 112, "symmetry": "Ag", "relative_intensity": null, "raman_active": true, "kinetic_energy": "Pb 66%, F 31%"}, {"frequency_cm-1": 117, "symmetry": "Ag", "relative_intensity": null, "raman_active": true, "kinetic_energy": "F 53%, Pb 35%"}, {"frequency_cm-1": 117, "symmetry": "Au", "relative_intensity": 15, "raman_active": false, "kinetic_energy": "F 56%, Pb 39%"}, {"frequency_cm-1": 120, "symmetry": "Au", "relative_intensity": 8, "raman_active": false, "kinetic_energy": "F 83%"}, {"frequency_cm-1": 126, "symmetry": "Au", "relative_intensity": 42, "raman_active": false, "kinetic_energy": "F 84%"}, {"frequency_cm-1": 131, "symmetry": "Ag", "relative_intensity": null, "raman_active": true, "kinetic_energy": "F 81%"}, {"frequency_cm-1": 144, "symmetry": "Au", "relative_intensity": 7, "raman_active": false, "kinetic_energy": "F 82%"}, {"frequency_cm-1": 145, "symmetry": "Ag", "relative_intensity": null, "raman_active": true, "kinetic_energy": "F 78%"}, {"frequency_cm-1": 147, "symmetry": "Au", "relative_intensity": 14, "raman_active": false, "kinetic_energy": "F 85%"}, {"frequency_cm-1": 149, "symmetry": "Ag", "relative_intensity": null, "raman_active": true, "kinetic_energy": "F 76%, O 17%"}, {"frequency_cm-1": 152, "symmetry": "Au", "relative_intensity": 6, "raman_active": false, "kinetic_energy": "F 85%"}, {"frequency_cm-1": 160, "symmetry": "Au", "relative_intensity": 5, "raman_active": false, "kinetic_energy": "F 87%"}, {"frequency_cm-1": 163, "symmetry": "Ag", "relative_intensity": null, "raman_active": true, "kinetic_energy": "F 84%"}, {"frequency_cm-1": 164, "symmetry": "Ag", "relative_intensity": null, "raman_active": true, "kinetic_energy": "F 89%"}, {"frequency_cm-1": 169, "symmetry": "Ag", "relative_intensity": null, "raman_active": true, "kinetic_energy": "F 91%"}, {"frequency_cm-1": 169, "symmetry": "Au", "relative_intensity": 10, "raman_active": false, "kinetic_energy": "F 79%"}, {"frequency_cm-1": 172, "symmetry": "Ag", "relative_intensity": null, "raman_active": true, "kinetic_energy": "F 78%"}, {"frequency_cm-1": 176, "symmetry": "Au", "relative_intensity": 6, "raman_active": false, "kinetic_energy": "F 84%"}, {"frequency_cm-1": 180, "symmetry": "Ag", "relative_intensity": null, "raman_active": true, "kinetic_energy": "O 55%, F 38%", "motion": "shifts H₂O groups"}, {"frequency_cm-1": 194, "symmetry": "Au", "relative_intensity": 4, "raman_active": false, "kinetic_energy": "F 74%, O 19%"}, {"frequency_cm-1": 196, "symmetry": "Au", "relative_intensity": 0, "raman_active": false, "kinetic_energy": "F 63%, O 30%"}, {"frequency_cm-1": 197, "symmetry": "Ag", "relative_intensity": null, "raman_active": true, "kinetic_energy": "F 97%"}, {"frequency_cm-1": 201, "symmetry": "Au", "relative_intensity": 5, "raman_active": false, "kinetic_energy": "F 90%"}, {"frequency_cm-1": 207, "symmetry": "Ag", "relative_intensity": null, "raman_active": true, "kinetic_energy": "F 63%, O 29%"}, {"frequency_cm-1": 209, "symmetry": "Au", "relative_intensity": 6, "raman_active": false, "kinetic_energy": "F 77%, O 16%"}, {"frequency_cm-1": 214, "symmetry": "Ag", "relative_intensity": null, "raman_active": true, "kinetic_energy": "F 59%, O 22%"}, {"frequency_cm-1": 221, "symmetry": "Au", "relative_intensity": 7, "raman_active": false, "kinetic_energy": "F 75%"}, {"frequency_cm-1": 225, "symmetry": "Ag", "relative_intensity": null, "raman_active": true, "kinetic_energy": "F 86%"}, {"frequency_cm-1": 226, "symmetry": "Au", "relative_intensity": 4, "raman_active": false, "kinetic_energy": "F 68%, O 18%"}, {"frequency_cm-1": 229, "symmetry": "Ag", "relative_intensity": null, "raman_active": true, "kinetic_energy": "F 82%"}, {"frequency_cm-1": 234, "symmetry": "Au", "relative_intensity": 19, "raman_active": false, "kinetic_energy": "F 66%, O 17%"}, {"frequency_cm-1": 241, "symmetry": "Ag", "relative_intensity": null, "raman_active": true, "kinetic_energy": "F 63%, O 26%"}, {"frequency_cm-1": 241, "symmetry": "Ag", "relative_intensity": null, "raman_active": true, "kinetic_energy": "F 94%"}, {"frequency_cm-1": 249, "symmetry": "Ag", "relative_intensity": null, "raman_active": true, "kinetic_energy": "F 97%"}, {"frequency_cm-1": 250, "symmetry": "Au", "relative_intensity": 11, "raman_active": false, "kinetic_energy": "F 68%, Fe 17%"}, {"frequency_cm-1": 261, "symmetry": "Au", "relative_intensity": 13, "raman_active": false, "kinetic_energy": "F 74%, Fe 17%"}, {"frequency_cm-1": 265, "symmetry": "Ag", "relative_intensity": null, "raman_active": true, "kinetic_energy": "F 69%, Fe 26%"}, {"frequency_cm-1": 266, "symmetry": "Au", "relative_intensity": 4, "raman_active": false, "kinetic_energy": "F 70%, Fe 15%"}, {"frequency_cm-1": 269, "symmetry": "Au", "relative_intensity": 15, "raman_active": false, "kinetic_energy": "F 86%"}, {"frequency_cm-1": 271, "symmetry": "Ag", "relative_intensity": null, "raman_active": true, "kinetic_energy": "F 87%"}, {"frequency_cm-1": 274, "symmetry": "Ag", "relative_intensity": null, "raman_active": true, "kinetic_energy": "F 77%"}, {"frequency_cm-1": 285, "symmetry": "Au", "relative_intensity": 3, "raman_active": false, "kinetic_energy": "F 65%, O 19%"}, {"frequency_cm-1": 287, "symmetry": "Ag", "relative_intensity": null, "raman_active": true, "kinetic_energy": "F 77%, O 16%"}, {"frequency_cm-1": 306, "symmetry": "Ag", "relative_intensity": null, "raman_active": true, "kinetic_energy": "F 87%"}, {"frequency_cm-1": 315, "symmetry": "Au", "relative_intensity": 7, "raman_active": false, "kinetic_energy": "F 95%"}, {"frequency_cm-1": 318, "symmetry": "Ag", "relative_intensity": null, "raman_active": true, "kinetic_energy": "F 95%"}, {"frequency_cm-1": 339, "symmetry": "Au", "relative_intensity": 3, "raman_active": false, "kinetic_energy": "F 96%"}, {"frequency_cm-1": 351, "symmetry": "Au", "relative_intensity": 7, "raman_active": false, "kinetic_energy": "F 96%", "motion": "stretches Fe–F"}, {"frequency_cm-1": 354, "symmetry": "Ag", "relative_intensity": null, "raman_active": true, "kinetic_energy": "F 97%", "motion": "stretches Fe–F"}, {"frequency_cm-1": 372, "symmetry": "Ag", "relative_intensity": null, "raman_active": true, "kinetic_energy": "F 99%", "motion": "stretches Fe–F"}, {"frequency_cm-1": 389, "symmetry": "Au", "relative_intensity": 3, "raman_active": false, "kinetic_energy": "F 96%", "motion": "stretches Fe–F"}, {"frequency_cm-1": 421, "symmetry": "Au", "relative_intensity": 53, "raman_active": false, "kinetic_energy": "F 67%, Fe 32%", "motion": "stretches Fe–F"}, {"frequency_cm-1": 422, "symmetry": "Ag", "relative_intensity": null, "raman_active": true, "kinetic_energy": "F 67%, Fe 33%", "motion": "stretches Fe–F"}, {"frequency_cm-1": 438, "symmetry": "Ag", "relative_intensity": null, "raman_active": true, "kinetic_energy": "F 68%, Fe 29%", "motion": "stretches Fe–F"}, {"frequency_cm-1": 439, "symmetry": "Au", "relative_intensity": 52, "raman_active": false, "kinetic_energy": "F 69%, Fe 30%", "motion": "stretches Fe–F"}, {"frequency_cm-1": 485, "symmetry": "Ag", "relative_intensity": null, "raman_active": true, "kinetic_energy": "F 65%, Fe 28%", "motion": "stretches Fe–F"}, {"frequency_cm-1": 490, "symmetry": "Au", "relative_intensity": 33, "raman_active": false, "kinetic_energy": "F 73%, Fe 23%", "motion": "stretches Fe–F"}, {"frequency_cm-1": 514, "symmetry": "Au", "relative_intensity": 9, "raman_active": false, "kinetic_energy": "F 89%", "motion": "stretches Fe–F"}, {"frequency_cm-1": 524, "symmetry": "Ag", "relative_intensity": null, "raman_active": true, "kinetic_energy": "F 88%", "motion": "stretches Fe–F"}, {"frequency_cm-1": 563, "symmetry": "Ag", "relative_intensity": null, "raman_active": true, "kinetic_energy": "H 86%", "motion": "turns H₂O groups"}, {"frequency_cm-1": 581, "symmetry": "Au", "relative_intensity": 13, "raman_active": false, "kinetic_energy": "H 91%", "motion": "turns H₂O groups"}, {"frequency_cm-1": 614, "symmetry": "Au", "relative_intensity": 11, "raman_active": false, "kinetic_energy": "H 87%", "motion": "turns H₂O groups"}, {"frequency_cm-1": 621, "symmetry": "Ag", "relative_intensity": null, "raman_active": true, "kinetic_energy": "H 88%", "motion": "turns H₂O groups"}, {"frequency_cm-1": 705, "symmetry": "Au", "relative_intensity": 22, "raman_active": false, "kinetic_energy": "H 94%", "motion": "turns H₂O groups"}, {"frequency_cm-1": 759, "symmetry": "Ag", "relative_intensity": null, "raman_active": true, "kinetic_energy": "H 96%", "motion": "turns H₂O groups"}, {"frequency_cm-1": 1642, "symmetry": "Au", "relative_intensity": 9, "raman_active": false, "kinetic_energy": "H 93%", "motion": "bends H₂O groups"}, {"frequency_cm-1": 1642, "symmetry": "Ag", "relative_intensity": null, "raman_active": true, "kinetic_energy": "H 94%", "motion": "bends H₂O groups"}, {"frequency_cm-1": 3487, "symmetry": "Ag", "relative_intensity": null, "raman_active": true, "kinetic_energy": "H 95%", "motion": "stretches O–H"}, {"frequency_cm-1": 3494, "symmetry": "Au", "relative_intensity": 100, "raman_active": false, "kinetic_energy": "H 95%", "motion": "stretches O–H"}, {"frequency_cm-1": 3602, "symmetry": "Au", "relative_intensity": 89, "raman_active": false, "kinetic_energy": "H 93%", "motion": "stretches O–H"}, {"frequency_cm-1": 3605, "symmetry": "Ag", "relative_intensity": null, "raman_active": true, "kinetic_energy": "H 93%", "motion": "stretches O–H"}]}, "structure": {"cell": {"a": 5.738, "b": 5.906, "c": 12.831, "alpha": 98.15, "beta": 95.46, "gamma": 90.72}, "sites": [["Pb", "2i", 0.1959, 0.3894, 0.1385], ["Pb", "2i", 0.2103, 0.9913, 0.3865], ["Pb", "2i", 0.2984, 0.5488, 0.6166], ["Fe", "2i", 0.2895, 0.1123, 0.8115], ["O", "2i", 0.164, 0.7267, 0.0136], ["H", "2i", 0.1226, 0.8491, 0.0678], ["H", "2i", 0.3256, 0.7588, 1.0017], ["F", "2i", -0.0126, 0.7415, 0.4928], ["F", "2i", 0.0181, 0.0199, 0.1712], ["F", "2i", 0.1046, 0.3741, 0.7746], ["F", "2i", 0.2694, 0.3616, 0.3287], ["F", "2i", 0.2312, 0.9837, 0.6604], ["F", "2i", 0.353, 0.2338, 0.9567], ["F", "2i", 0.4427, 0.7315, 0.2302], ["F", "2i", 0.4378, 0.8292, 0.828], ["F", "2i", 0.4937, 0.7466, 0.491]], "relaxed_in": "r²SCAN+U (U = 2.5 eV on Fe)", "starting_structure": "a measured one from the Crystallography Open Database"}, "ground_state": {"method": "r²SCAN+U", "program": "dft", "energy_above_hull_meV_per_atom": 0, "magnetic_order": "antiferromagnetic"}, "notes_on_the_results": {"notes": ["The second strongest line, at 3602 cm⁻¹, is 89% as strong as the strongest, so a small error could make them change places.", "The Born charges, as means over directions and each element's atoms, are 3.24 for Pb, 3.64 for Fe, −1.19 for O, 0.55 for H and −1.47 for F. A line's dipole needn't follow from the mean Born charges, since their principal values run from −1.54 to −0.96 for O, from 0.26 to 1.06 for H and from −2.35 to −0.67 for F."]}, "run_times": {"this_property": ["r²SCAN+U finite-difference Γ-point phonons with their ground state (64 atoms, 12 k-points, spin-polarised): 90 min on 16 vCPUs (Intel Xeon).", "r²SCAN+U single point with Berry-phase polarisation, 97 runs (64 atoms, 16 k-points, spin-polarised): 28 s to 1.9 min each on 16 vCPUs, summing to 2.1 h.", "HSE06 single point (64 atoms, 4 k-points, spin-polarised): 1.9 min on 16 vCPUs (Intel Xeon).", "HSE06 DFPT permittivity and Born charges with their ground state (64 atoms, 4 k-points, further k-points of its own for the field's response, spin-polarised): 35 min on 32 vCPUs (Intel Xeon).", "Together these used 76 vCPU-hours."]}}